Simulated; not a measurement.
{"formula": "MoF5", "space_group": "C2/c", "property": "relaxed structure and formation energy", "method": {"name": "r²SCAN+U+rVV10 (U = 2.7 eV on Mo)", "program": "dft", "known_error": "On oxides and halides with a U in our tests, it missed measured formation enthalpies by 0.03 eV per atom and volumes by 2% on average; but in 131 F-rich crystals, r²SCAN+rVV10, mostly without a U, made every volume smaller than the measured one, by 6% on average. Its competing phases and elements may have used any of our builds. Put on one zero, their energies agreed within 0.13 meV per atom in nine of ten, but about one magnetic run in fifty ended in another state."}, "notes": ["The hull is built from a list of measured and predicted phases of these elements, in the same method. Most of those were relaxed by a learned potential and then loosely by DFT, which in a few left the potential's cell as it was.", "The energies of the metals with a U, and of O₂, F₂ and Cl₂, each have a shift that is fitted to measured formation enthalpies.", "In our tests on fluorides of Cr and Co, the method favoured the metal's higher valence by about 0.2 eV per metal atom, which bears on the energy above the hull.", "A label such as F1 counts that element's sites, in the structure's order.", "The formation energy is relative to Mo's fitted energy and F₂'s fitted energy.", "r²SCAN+U+rVV10 can choose the wrong magnetic order, or give one to a crystal that really has none.", "A U can give moments to a compound with one d electron that really has none, as it does the metal SrVO₃, and VO₂, whose ions really pair."], "caution": "Some of these results are doubtful; see the notes after them.", "values": {"formation_energy_eV_per_atom": -2.563, "energy_above_hull_meV_per_atom": 53, "band_gap_eV": 1.46, "gap_is_direct": false, "least_direct_gap_eV": 1.51, "density_g_per_cm3": 4.03, "volume_Å3_per_atom": 13.11, "magnetic_order": "ferromagnetic", "kind_of_order_is_decided_in_this_method": false, "net_moment_μB_per_formula_unit": 1.0, "dimensions_of_bonding": 1, "is_polar": false, "nearest_neighbours_Å": {"Mo–F": 1.84}, "neighbours": {"Mo": "6 F (2 at 1.84, 2 at 1.85 and 2 at 2.02 Å) [MoF₆ octahedron, angles 87 to 93°]", "F1": "2 Mo at 2.02 Å (136° apart)", "F2": "1 Mo at 1.85 Å", "F3": "1 Mo at 1.84 Å"}, "shortest_distances_of_other_pairs_Å": {"Mo–Mo": 3.74}, "lowest_mixture_of_other_formulas": [{"formula": "MoF6", "space_group": "Pnma", "share_of_atoms": 0.778, "formation_energy_eV_per_atom": -2.56, "structure_is_from": "the Materials Project"}, {"formula": "MoF3", "space_group": "R-3c", "share_of_atoms": 0.222, "formation_energy_eV_per_atom": -2.793, "structure_is_from": "the Materials Project"}], "energy_above_that_mixture_meV_per_atom": 48}, "measured": ["Measured on MoF5 (C2/m): density 3.5 g/cm³.", "Measured on MoF5 (monoclinic, C2/m): density 3.5 g/cm³ (298 K).", "Measured on MoF5 (C2/m): formation enthalpy -1387 kJ/mol, or -2.396 eV/atom (alkaline hydrolysis calorimetry).", "Measured on MoF5 (monoclinic, C2/m): formation enthalpy -1387.4 kJ/mol (298 K).", "Measured on MoF5 (C2/m): volume 14.65 Å³/atom (diffraction)."], "structure": {"cell": {"a": 9.556, "b": 4.802, "c": 7.48, "beta": 113.54}, "sites": [["Mo", "4a", 0, 0, 0], ["F", "4e", 0, 0.1569, 0.25], ["F", "8f", 0.0955, 0.3145, 0.9587], ["F", "8f", 0.1918, 0.1419, 0.6371]], "relaxed_in": "r²SCAN+U+rVV10 (U = 2.7 eV on Mo)", "before_relaxation": {"source": "a calculated one from the Materials Project", "space_group": "C2/c", "cell": {"a": 8.524, "b": 5.951, "c": 7.811, "beta": 115.93}, "sites": [["Mo", "4a", 0, 0, 0], ["F", "4e", 0, 0.0693, 0.25], ["F", "8f", 0.0759, 0.2847, 0.9854], ["F", "8f", 0.2326, 0.0865, 0.6284]]}}, "notes_on_the_results": {"notes": ["DFT reaches this structure both by itself and after a learned potential has taken the relaxation's first steps. No distortion of lower symmetry was looked for, except any that an order of spins or orbitals brings, so the crystal may be unstable against one.", "The crystal's relaxation moved far from the starting structure.", "Through its 6 F, Mo shares corners with 2 Mo (Mo–F–Mo 136°).", "The strongest bonds, judged by their lengths, form chains, and the shortest contact between those is F–F at 2.79 Å.", "The crystal lies 53 meV per atom above another structure of this formula, one from the Materials Project in space group C2/m. That structure has a formation energy of −2.616 eV per atom and 13.3 Å³ per atom, and is listed with 24 atoms in its primitive cell. On its own mesh of k-points, that structure's gap is 1.8 eV in r²SCAN+U+rVV10 (a full calculation may find another magnetic order, and a gap that differs by about 1 eV). The Materials Project or the COD lists a sample in that space group.", "The magnetic order is undecided, since the lowest states are too close to rank with confidence.", "Occupations of the d shells' natural orbitals, out of 1 for each spin, with U = 2.7 eV on Mo: Mo, majority 0.97, 0.36, 0.32, 0.29, 0.28 and minority 0.34, 0.29, 0.28, 0.25, 0.19.", "The electrons with a U may settle in several states, and this is the lowest that a search found in this cell.", "The band gap is indirect, from a point near k = (0.59, 0, −0.3) to the zone-boundary point k = (0.5, 0.5, 0). Both edges of the gap belong to the majority spin. The least direct gap within one spin lies at a point near k = (0, 0.22, 0). Here k is in the reciprocal axes of the conventional cell.", "The gap in r²SCAN+U+rVV10 may be too narrow, but a U on Mo or W can also open a gap in a crystal that is really a metal."]}, "run_times": {"relaxation_and_ground_state": ["r²SCAN+U+rVV10 single point, 11 runs (12 atoms): from 6 s (60 k-points, light settings) to 18 s (72 k-points, spin-polarised) on 4 vCPUs (AMD EPYC), summing to 2.2 min.", "r²SCAN+U+rVV10 single point, 17 runs (spin-polarised, light settings): from 5 s (12 atoms, 128 k-points) to 23 s (48 atoms, 32 k-points) on 16 vCPUs (AMD EPYC), summing to 2.9 min.", "r²SCAN+U+rVV10 search for the lowest filling of the orbitals, 3 runs (12 atoms, spin-polarised, light settings): from 10 s (18 k-points) to 3.1 min (15 k-points) on 4 vCPUs (AMD EPYC), summing to 5.2 min.", "r²SCAN+U+rVV10 relaxation, 6 runs (spin-polarised): from 7 s (12 atoms, 48 k-points, 2 steps) to 20 s (24 atoms, 120 k-points, 2 steps) on 16 vCPUs (AMD EPYC), summing to 84 s.", "r²SCAN+U+rVV10 single point with band energies, 2 runs (12 atoms, 240 k-points, spin-polarised): 12 s (bands at 149 k-points) and 14 s (bands at 56 k-points) on 16 vCPUs (AMD EPYC).", "Together these used 1.8 vCPU-hours."]}}